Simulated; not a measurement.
{"formula": "Ba2NiIrGa6", "space_group": "R-3m", "property": "Bader charges", "method": {"name": "r²SCAN, with Bader's analysis of the density", "program": "our DFT code", "known_error": "In our tests on over 100 crystals, our DFT code's and VASP's mean charges of an element differed by 0.01 e in the median, and by about 0.3 e at most, in perchlorates, where our DFT code's match a calculation with all the electrons."}, "notes": ["A Bader charge is not an oxidation state: in a salt it's usually smaller, and in an alloy it also counts how the atoms share the space.", "Our own script averages the atoms' charges, and gives any maximum of the density on a bond between two like atoms of a non-metal or metalloid to those atoms.", "Electrons between the atoms, as in an electride, count as an atom's unless the density has a maximum there.", "The values leave out spin–orbit coupling."], "structure": {"cell": {"a": 6.598, "c": 17.128}, "sites": [["Ba", "6c", 0, 0, 0.2857], ["Ni", "3a", 0, 0, 0], ["Ir", "3b", 0, 0, 0.5], ["Ga", "18h", 0.1368, 0.8632, 0.1069]], "relaxed_in": "r²SCAN", "starting_structure": "a calculated one from the Alexandria database"}, "values": {"mean_charges_e": {"Ba": 1.18, "Ni": -0.61, "Ir": -1.38, "Ga": -0.06}, "mean_basin_volumes_Å3": {"Ba": 26.9, "Ni": 17.2, "Ir": 25.1, "Ga": 19.8}}, "ground_state": {"method": "r²SCAN", "program": "our DFT code", "energy_above_hull_meV_per_atom": 39, "magnetic_order": "none"}, "run_times": {"this_property": ["Our DFT code, r²SCAN single point with Bader charges (10 atoms, 432 k-points): 35 s on 4 vCPUs (AMD EPYC)."]}}